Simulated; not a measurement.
{"formula": "C32H28N6NiO4", "space_group": "P-1", "property": "Bader charges", "method": {"name": "r²SCAN+rVV10, with Bader's analysis of the density", "program": "our DFT code", "known_error": "In our tests on over 100 crystals, our DFT code's and VASP's mean charges of an element differed by 0.01 e in the median, and by about 0.3 e at most, in perchlorates, where our DFT code's match a calculation with all the electrons."}, "notes": ["Sites are numbered by element in the order of the structure's list, and are given only where an element's atoms differ by 0.05 e or more.", "A Bader charge is not an oxidation state: in a salt it's usually smaller, and in an alloy it also counts how the atoms share the space.", "Our own script averages the atoms' charges, and gives any maximum of the density on a bond between two like atoms of a non-metal or metalloid to those atoms.", "The remaining notes are on the crystal's structure and ground state.", "Without a U, the gap in r²SCAN+rVV10 of a compound with moments on an open d shell can be several times too narrow.", "r²SCAN+rVV10 can choose the wrong magnetic order, or give one to a crystal that really has none."], "caution": "The crystal's structure or ground state is in some doubt; see the notes after the results.", "structure": {"cell": {"a": 6.077, "b": 7.167, "c": 15.834, "alpha": 99.79, "beta": 99.19, "gamma": 94.06}, "sites": [["N", "2i", 0.1658, 0.2155, 0.0946], ["N", "2i", 0.1751, 0.7553, 0.0798], ["N", "2i", 0.4535, 0.4308, 0.1463], ["H", "2i", 0.0263, 0.9137, 0.5733], ["H", "2i", 0.0967, 0.6595, 0.3003], ["H", "2i", 0.1575, 0.3789, 0.5277], ["H", "2i", 0.2371, 0.234, 0.3477], ["H", "2i", 0.2003, 0.8389, 0.4507], ["H", "2i", 0.2357, 0.4212, 0.7947], ["H", "2i", 0.2684, 0.8636, 0.8812], ["H", "2i", 0.2636, 0.5634, 0.6768], ["H", "2i", 0.2708, 0.5015, 0.9085], ["H", "2i", 0.3998, 0.2865, 0.0147], ["H", "2i", 0.4134, 0.036, 0.6482], ["H", "2i", 0.4049, 0.302, 0.8657], ["H", "2i", 0.4283, 0.178, 0.4628], ["H", "2i", 0.4669, 0.9928, 0.1981], ["Ni", "1a", 0, 0, 0], ["C", "2i", 0.0018, 0.199, 0.2282], ["C", "2i", 0.0675, 0.183, 0.3154], ["C", "2i", 0.081, 0.9007, 0.6405], ["C", "2i", 0.1614, 0.2816, 0.1815], ["C", "2i", 0.2158, 0.8724, 0.8134], ["C", "2i", 0.2591, 0.6498, 0.3383], ["C", "2i", 0.298, 0.9694, 0.6823], ["C", "2i", 0.3182, 0.7513, 0.4228], ["C", "2i", 0.3204, 0.3687, 0.5653], ["C", "2i", 0.3403, 0.4197, 0.2142], ["C", "2i", 0.3425, 0.3085, 0.0763], ["C", "2i", 0.3532, 0.44, 0.8556], ["C", "2i", 0.3644, 0.9542, 0.7688], ["C", "2i", 0.3793, 0.4719, 0.6497], ["C", "2i", 0.4093, 0.5357, 0.3013], ["C", "2i", 0.4718, 0.2575, 0.5288], ["O", "2i", 0.0105, 0.1841, 0.9115], ["O", "2i", 0.267, 0.8326, 0.0262]], "relaxed_in": "r²SCAN+rVV10", "starting_structure": "a measured one from the Crystallography Open Database"}, "values": {"mean_charges_e": {"N": -0.71, "H": 0.06, "Ni": 1.25, "C": 0.12, "O": -0.63}, "charges_of_unlike_sites_e": {"N1": -1.3, "N2": 0.5, "N3": -1.34, "H1": 0.02, "H2": 0.06, "H3": 0.05, "H4": 0.05, "H5": 0.04, "H6": 0.06, "H7": 0.07, "H8": 0.07, "H9": 0.07, "H10": 0.15, "H11": 0.06, "H12": 0.08, "H13": 0.05, "H14": 0.06, "C1": 0.0, "C2": -0.04, "C3": -0.05, "C4": 0.44, "C5": -0.03, "C6": -0.03, "C7": -0.04, "C8": -0.04, "C9": -0.03, "C10": 0.41, "C11": 1.09, "C12": 0.34, "C13": -0.04, "C14": -0.04, "C15": 0.01, "C16": -0.04}, "mean_basin_volumes_Å3": {"N": 11.9, "H": 6.4, "Ni": 10.0, "C": 10.7, "O": 14.8}}, "ground_state": {"method": "r²SCAN+rVV10", "program": "our DFT code", "energy_above_hull_meV_per_atom": 264, "magnetic_order": "ferromagnetic", "kind_of_order_is_decided_in_this_method": false}, "notes_on_the_results": {"notes": ["The remaining notes are on the crystal's structure and ground state.", "The magnetic order is undecided, since the lowest states are too close to rank with confidence."]}, "run_times": {"this_property": ["Our DFT code, r²SCAN+rVV10 single point with Bader charges (71 atoms, 64 k-points, spin-polarised): 2.1 min on 16 vCPUs (AMD EPYC)."]}}